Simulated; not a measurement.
{"formula": "BaAg4Al6", "space_group": "P-6m2", "property": "Bader charges", "method": {"name": "r²SCAN, with Bader's analysis of the density", "program": "our DFT code", "known_error": "In our tests on over 100 crystals, our DFT code's and VASP's mean charges of an element differed by 0.01 e in the median, and by about 0.3 e at most, in perchlorates, where our DFT code's match a calculation with all the electrons."}, "notes": ["Sites are numbered by element in the order of the structure's list, and are given only where an element's atoms differ by 0.05 e or more.", "A Bader charge is not an oxidation state: in a salt it's usually smaller, and in an alloy it also counts how the atoms share the space.", "Our own script averages the atoms' charges, and gives any maximum of the density on a bond between two like atoms of a non-metal or metalloid to those atoms.", "Electrons between the atoms, as in an electride, count as an atom's unless the density has a maximum there."], "values": {"mean_charges_e": {"Ba": 1.18, "Ag": -1.64, "Al": 0.89}, "charges_of_unlike_sites_e": {"Ag1": -2.5, "Ag2": -1.35, "Al1": 0.93, "Al2": 0.86}, "mean_basin_volumes_Å3": {"Ba": 25.5, "Ag": 26.3, "Al": 13.7}}, "structure": {"cell": {"a": 7.518, "c": 4.348}, "sites": [["Ba", "1a", 0, 0, 0], ["Ag", "1c", "1/3", "2/3", 0], ["Ag", "3k", 0.7951, 0.2049, 0.5], ["Al", "3j", 0.5379, 0.4621, 0], ["Al", "3k", 0.2071, 0.7929, 0.5]], "relaxed_in": "r²SCAN", "starting_structure": "a calculated one from the Alexandria database"}, "ground_state": {"method": "r²SCAN", "program": "our DFT code", "energy_above_hull_meV_per_atom": 17, "magnetic_order": "none"}, "run_times": {"this_property": ["Our DFT code, r²SCAN single point with Bader charges (11 atoms, 588 k-points): 33 s on 4 vCPUs (AMD EPYC)."]}}